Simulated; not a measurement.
{"step": "Rh(MeCp)(chd)* → Rh(MeCp)* + chd*", "abbreviations": {"MeCp": "methylcyclopentadienyl, C6H7", "chd": "1,3-cyclohexadiene, C6H8"}, "face": "Rh(111)", "about": "Part of a network of reactions for the thermal atomic layer deposition of Rh on itself. The slab was cut from the crystal at rev-vdW-DF2's lattice (a = 3.811 Å), and is 6.6 Å thick, with its lowest 50% of atoms held. In rev-vdW-DF2's tests of this slab with Cl, CO and an adatom, a finer k-mesh than the energies' moved an energy of adsorption by up to 0.01 eV (0.6%), a wider cell (where the site was the same) by 0.04 eV (2.1%), and more held layers by 0.06 eV (3.0%), where the percentages are of those energies' mean size. The clean slab has no moment in rev-vdW-DF2, but r²SCAN+rVV10 has a magnetic state that is 3 meV an atom lower, which isn't used.", "method": "Plane-wave PAW DFT in our DFT code. rev-vdW-DF2 made the structures and vibrations, from starts that learned potentials proposed, and r²SCAN+rVV10, optB88-vdW and RPBE are single points on those structures. optB88-vdW is close kin to rev-vdW-DF2, so their agreement shows little, and RPBE has no dispersion, so it binds large fragments too weakly. A star marks what is adsorbed. Each fragment is alone in its cell on a clean face, where a film that grows is crowded and rough. Energies are electronic, with no zero-point energy unless they say so. The slab is Rh100, with its lowest 50 atoms held, in a cell of 1.57 nm² by 27.5 Å, with a dipole correction. Its k-mesh is 2×2 shifted for structures and 3×3 for energies, which are extrapolated from a Gaussian smearing of 0.2 eV. Each energy had a search for lower electronic states. rev-vdW-DF2's also tested for a magnet, and the other methods have spin only where it found one. Wavenumbers are with the slab held still, so by the reduced mass the stretch of a bond to one of its atoms is too low, by up to about half where that atom is much the lighter. Reactants and products are each at their lowest found, and apart, from runs that aren't among those timed here. For a metal complex that any cycle doses, a whole silane, H2, O2, O3 and N2O, that is only among the forms in which it lands from the gas. Free molecules and solids were relaxed in rev-vdW-DF2 too, in cells and meshes of their own, and each method has one cutoff for them and the slab. Atoms count as bonded within 1.22 times the sum of their covalent radii plus 0.1 Å, and hollows of different stacking aren't told apart.", "search": "The learned potential PET-MAD began 64 scans, and refined the lowest. Another learned potential climbed from 32 copies of the lowest tops. DFT tried 2 of the lowest paths, and a lower one may exist. Moves between sites and conformers are taken to be faster than the step. One calculator jumped between all these structures, which is the likely cause of any warning on its trajectory's energy.", "known_errors": ["Against 15 barriers of small molecules on Ru, Rh, Ir and NiAl, derived from measurements (three are those of functionals that match molecular beams, one of them RPBE), the mean absolute error was 0.41 eV (46% of the mean size) in rev-vdW-DF2, 0.50 (55%) in r²SCAN+rVV10, 0.35 (39%) in optB88-vdW and 0.16 (18%) in RPBE. On average rev-vdW-DF2 put the 7 from the gas 0.56 eV (77%) too low, the 5 splittings on the surface 0.29 eV (31%) too low and the 3 recombinations 0.28 eV (22%) too high. In rev-vdW-DF2, 29 differences between them of over 0.2 eV (0.87 on average) were 58% off, and 86% had the right sign. So rev-vdW-DF2 missed our pass mark (0.2 eV and 25%, with differences under 50% off and 85% right in sign). RPBE met it. Trends between faces are barely tested. No measured case had a halogen, a precursor or a large ligand, or was on Mo or a silicide.", "In all 26 whole reactions that were checked against tabulated enthalpies (of metal halides, carbonyls and RuO₄), all four methods put the way from the gaseous precursor to the film too far uphill, by a mean 1.6 to 1.9 eV a molecule (47% to 57% of the mean size). Their spread doesn't show this error, and how it's shared among the steps is unknown.", "A random 162 steps were searched again on PET-MAD alone, about three times as hard and from another seed. In rev-vdW-DF2 its top was over 0.1 eV lower (about 14% of a typical barrier) in 24, and that much higher in 11. Only 10 of the lower ones were converged saddles that lead to the products, and those were at most 0.5 eV lower.", "As a test of the program alone, VASP made r²SCAN+rVV10 single points on the same structures for 1099 steps of smaller fragments without spin. Its barriers differed from our DFT code's by a mean 0.004 eV (0.6% of their mean size), and by at most 0.03."], "outcome": "The top is a saddle that was converged on DFT's forces, with a negative curvature along its mode. DFT relaxations from its two sides gave the structures before and after it. Those could stop at 0.05 eV/Å, so either may be a shelf and no true minimum. The saddle's mode hardly changes the reacting Rh–C distance, so it's mainly another motion, such as a turn, a slide or an approach to the slab.", "top_above_the_reactants_eV": {"rev-vdW-DF2": 0.96, "r²SCAN+rVV10": 1.06, "optB88-vdW": 0.94, "RPBE": 1.14, "range": "0.20 eV, 20% of their mean size (0.12 eV without RPBE)"}, "top_above_the_free_molecule_eV": {"rev-vdW-DF2": -0.39, "r²SCAN+rVV10": -0.67, "optB88-vdW": -0.43, "RPBE": 1.65, "range": "2.32 eV, 296% of their mean size (0.28 eV without RPBE)", "signs": "differ, but only by RPBE's"}, "reaction_energy_eV": {"rev-vdW-DF2": -2.16, "r²SCAN+rVV10": -2.34, "optB88-vdW": -2.17, "RPBE": -1.67, "range": "0.67 eV, 32% of their mean size (0.18 eV without RPBE)", "signs": "agree"}, "rates": {"about": "By transition-state theory, at kT/h over the highest in free energy of the top and the two sides, with no tunnelling, diffusion or count of equivalent paths. Where two fragments meet, a constant is per site, and is to be multiplied by both coverages. The adsorbate's atoms vibrate harmonically on a rigid slab, with imaginary modes and those under 50 cm⁻¹ raised to that, which understates the entropy of what is loosely bound.", "°C": [200, 300, 400], "forward": {"rev-vdW-DF2_zero_point_change_to_the_top_eV": -0.13, "rev-vdW-DF2_prefactor_over_the_top_at_300_°C_per_s": "2.6e+12", "log10_rate_constant_per_s": {"rev-vdW-DF2": [3.5, 5.1, 6.2], "r²SCAN+rVV10": [2.5, 4.2, 5.5], "optB88-vdW": [3.7, 5.3, 6.4], "RPBE": [1.6, 3.5, 4.9], "range": [2.1, 1.8, 1.5], "range_without_RPBE": [1.2, 1.1, 0.9]}}, "backward": {"rev-vdW-DF2_zero_point_change_to_the_top_eV": -0.14, "rev-vdW-DF2_prefactor_over_the_top_at_300_°C_per_s": "1.1e+13", "log10_rate_constant_per_s": {"rev-vdW-DF2": [-18.7, -13.1, -9.2], "r²SCAN+rVV10": [-21.7, -15.6, -11.3], "optB88-vdW": [-18.6, -13.1, -9.1], "RPBE": [-15.4, -10.4, -6.8], "range": [6.3, 5.2, 4.5], "range_without_RPBE": [3.1, 2.5, 2.2]}}, "from_the_gas": {"about": "Of an ideal gas that is trapped at every collision, and then either leaves or takes this step, on 15 sites a nm².", "collisions_per_site_and_s_at_10_Pa": [5000.0, 4500.0, 4200.0], "log10_chance_per_collision": {"rev-vdW-DF2": [-0.1, -0.5, -1.0], "r²SCAN+rVV10": [0.0, 0.0, 0.0], "optB88-vdW": [-0.1, -0.3, -0.7], "RPBE": [-21.2, -18.3, -16.2], "range": [21.2, 18.3, 16.2], "range_without_RPBE": [0.1, 0.5, 1.0]}}}, "in_rev-vdW-DF2": {"apart": {"Rh(MeCp)(chd)*": "C to 1 Rh (×4)", "Rh(MeCp)*": "Rh to 3 Rh", "chd*": "C to 1 Rh (×4)"}, "along_the_path": {"before": {"eV_against_the_top_on_the_structures_mesh": -0.7, "parting_Rh1–C15_Å": 2.12, "bonded": "C to 1 Rh; H to 1 Rh"}, "top": {"eV_against_the_top_on_the_structures_mesh": 0.0, "parting_Rh1–C15_Å": 2.12, "bonded": "C to 1 Rh (×4)"}, "after": {"eV_against_the_top_on_the_structures_mesh": -3.03, "parting_Rh1–C15_Å": 4.32, "bonded": "Rh to 3 Rh; C to 1 Rh (×4)"}}, "at_the_top": {"bonds_to_the_slab_Å": {"C15–Rh(s)": [2.18], "C17–Rh(s)": [2.15], "C19–Rh(s)": [2.13], "C27–Rh(s)": [2.35]}, "own_bonds_Å": {"Rh1–C6": 2.23, "C2–C6": 1.49, "Rh1–C7": 2.23, "C6–C7": 1.43, "Rh1–C9": 2.18, "C7–C9": 1.44, "Rh1–C11": 2.21, "C9–C11": 1.44, "Rh1–C13": 2.22, "C6–C13": 1.45, "C11–C13": 1.42, "Rh1–C15": 2.12, "Rh1–H16": 1.89, "C15–H16": 1.19, "C15–C17": 1.46, "C17–C19": 1.48, "C19–C21": 1.53, "C21–C24": 1.53, "Rh1–C27": 2.23, "C15–C27": 1.47, "C24–C27": 1.51}, "bader_charge_e": 0.1, "bader_charges_e": {"Rh1": 0.4, "C2": 0.03, "C6": -0.05, "C7": -0.09, "C9": -0.09, "C11": -0.07, "C13": -0.08, "C15": -0.22, "C17": -0.07, "C19": -0.08, "C21": 0.05, "C24": 0.05, "C27": -0.19}, "work_function_eV": {"clean": 5.42, "with_it": 4.09}, "d_band_centre_of_the_bonded_atoms_when_clean_eV": -1.77, "moment_of_the_cell_μB": 0.64, "largest_move_of_a_slab_atom_Å": 0.14, "wavenumbers_cm-1": "95i 4 35 36 63 69 94 112 118 131 176 199 224 283 308 338 339 353 358 386 488 499 507 520 537 608 681 704 734 750 776 781 790 796 829 843 866 869 885 906 955 956 983 1001 1008 1020 1028 1033 1066 1098 1118 1175 1212 1216 1221 1235 1291 1300 1305 1313 1328 1334 1360 1376 1382 1409 1417 1422 1456 2124 2573 2851 2907 2908 2936 2937 2950 2959 2973 3015 3120 3133 3145 3153", "structure_Å": "Rh1 0.00 0.00 3.80; C2 -3.25 -0.62 3.78; H3 -3.18 -0.93 2.72; H4 -4.04 -1.24 4.25; H5 -3.58 0.43 3.81; C6 -1.96 -0.80 4.49; C7 -1.41 0.03 5.52; H8 -1.87 0.93 5.91; C9 -0.14 -0.52 5.91; H10 0.52 -0.11 6.66; C11 0.07 -1.73 5.16; H12 0.94 -2.38 5.24; C13 -1.03 -1.90 4.28; H14 -1.16 -2.70 3.55; C15 0.67 1.01 2.06; H16 -0.45 0.61 2.07; C17 0.81 2.47 2.07; H18 0.01 3.05 2.56; C19 2.21 2.94 2.18; H20 2.25 4.02 2.43; C21 3.08 2.14 3.14; H22 4.11 2.52 3.14; H23 2.67 2.32 4.16; C24 3.08 0.64 2.89; H25 3.42 0.08 3.78; H26 3.87 0.39 2.11; C27 1.75 0.10 2.42; H28 1.70 -0.98 2.20; Rh(s) 1.45 0.43 0.11; Rh(s) 0.12 2.82 0.06; Rh(s) 2.81 2.84 0.13"}}, "notes": ["Rh(MeCp)(chd)* is taken as it lands from the gas, with no full bond from its Rh to the slab. A form with one may be much lower, and may be the one in which it lands on another face.", "Whatever has over nine atoms other than H is in a wider cell than the rest. Each energy is taken against its own cell's clean slab.", "In RPBE the reactant lies above the free molecule at this structure, so that method's rates here mean little."], "doubts": ["Some of these results are doubtful; see the notes after them."], "notes_on_the_results": {"doubts": ["The top has a moment, but r²SCAN+rVV10 would make the whole slab a magnet. So that method ran without spin, and its energy includes rev-vdW-DF2's change with spin, of -0.02 eV."]}, "run_times": ["a search for a fragment's poses with the learned potential PET-MAD (128 atoms): 1,132 s on 16 vCPUs (AMD EPYC).", "a search for a step's saddles with the learned potential PET-MAD (128 atoms): 11,138 s on 16 vCPUs (Intel Xeon).", "rev-vdW-DF2 search for a saddle and its ends in our DFT code, with the learned potential PET-MAD choosing the steps, 2 runs (128 atoms): 1,589 to 5,193 s each on 16 vCPUs (AMD EPYC).", "rev-vdW-DF2 relaxation of a slab in our DFT code (100 atoms): 59 s on 16 vCPUs (AMD EPYC).", "rev-vdW-DF2 single point on a slab in our DFT code, with a search for lower electronic states, 4 runs (100 to 128 atoms): 39 to 1,190 s each on 16 vCPUs (AMD EPYC).", "r²SCAN+rVV10 single point on a slab in our DFT code, with a search for lower electronic states, 2 runs (100 to 128 atoms): 298 to 1,718 s each on 16 vCPUs (AMD EPYC, Intel Xeon).", "optB88-vdW single point on a slab in our DFT code, with a search for lower electronic states (100 atoms): 86 s on 16 vCPUs (AMD EPYC).", "RPBE single point on a slab in our DFT code, with a search for lower electronic states (100 atoms): 68 s on 16 vCPUs (AMD EPYC).", "searches for saddles and their ends with a learned potential, and not DFT (128 atoms): 41 s on one shared H100.", "optB88-vdW single point on a slab in our DFT code, with a search for lower electronic states (128 atoms): 476 s on 32 vCPUs (AMD EPYC).", "RPBE single point on a slab in our DFT code, with a search for lower electronic states (128 atoms): 801 s on 32 vCPUs (Intel Xeon).", "rev-vdW-DF2 force constants of an adsorbate by finite differences in our DFT code, 5 runs (128 atoms): 1,316 to 4,483 s each on 16 vCPUs (AMD EPYC, Intel Xeon)."]}